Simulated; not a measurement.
{"property": "how strain changes a hop's barrier", "host": "wurtzite BeO", "formula": "BeO", "defect": "N on a site of O paired with a vacancy of O", "symbol": "N_O–v_O", "method": "Plane-wave PAW DFT, in a supercell of 224 sites with one k-point away from Γ, Gaussian smearing of 0.01 eV and no symmetry, at 0 K and without vibrations, dispersion or spin–orbit coupling. The starts are the lowest form and the highest saddle of the lowest path for long-range travel that a search with elastic bands had found in r²SCAN, without strain and with an older build. That path keeps the vacancy within 3.8 Å of the guest. r²SCAN relaxed the atoms to 0.005 eV/Å without strain, and to 0.01 at each strain of the series. The saddle, to twice those forces, came from a minimum-mode search that tested its curvature and order once but not its ends, and was mostly followed by relaxations across that mode and our own Newton steps along it. HSE06 and PBEsol each moved the atoms again, without strain. Each method has its own lattice and elastic constants, and its cutoff's middle is 570 eV in r²SCAN, 510 eV in HSE06 and 510 eV in PBEsol. Each relaxed cell was searched for lower electronic states. A strained one starts from the unstrained structure and magnetic order, so another form may come lower under strain. Dipoles come from the stress less the perfect supercell's, averaged over the defect's own symmetry. Charged formation energies have Kumagai and Oba's correction, with r²SCAN's static permittivity and its slope in the strain. Their dipoles take the band edge's own slope, in place of the program's estimated offset. A barrier is a plain difference of energies.", "known_error": "This kind missed its check against measurements. The main methods missed five measured migration volumes, all small, by 93% of their mean size on average. Only one was in a host with a gap, germanium, where r²SCAN has the right sign but over twice the size. No saddle's anisotropy was checked. A migration volume can depend on the supercell's size, mostly in oxides and Ge. In r²SCAN a larger supercell changed 13 of 77 migration volumes by over 10% and 0.5 Å³, with a median of 19% among those. Ten of them were among the 32 in oxides, and two among the five in Ge.", "definitions": "Strain and stress are positive in tension. The conventional cell's a lies along x and its b in the plane of x and y, and tensors are listed as xx, yy, zz, yz, xz and xy. The elastic dipole is minus the formation energy's slope in the strain, with the atoms' chemical potentials fixed. The relaxation volume is that energy's slope in the pressure, where 1 Å³ is 6.24 meV/GPa. It's the crystal's change of volume at a fixed number of sites. An atom's listed neighbours are only its nearest, and may leave out bonds that are over about a tenth longer. So these volumes and the series leave out the new site that a vacancy's atom may take elsewhere, which its formation volume and enthalpy would include. A charged defect's values depend on where its electrons go, and have the Fermi level tied to the valence band's top unless they name the conduction band. Where a strain splits either edge, dipoles and slopes take its mean. The barrier is the saddle's energy over the lowest form's, which needn't lie beside it, and leaves out the defect's formation. The migration dipole is the saddle's less the mean over the lowest form's orientations, and a positive migration volume means that pressure raises the barrier. Under biaxial strain the crystal is a film on the named plane with a free face, and under uniaxial stress a bar along the named direction with free sides, both by linear elasticity. Slopes are for the printed orientation under each equivalent plane or direction. The series takes at each sign the one that lowers the energy most, as if the defect could turn, and does so for the form and the saddle separately, so it gives the easiest copy of this hop, which needn't be enough for long-range travel. The barrier's slopes hold only while a strain splits the lowest form's orientations by less than kT.", "notes": ["Another saddle on the path lay within 0.15 eV of this one, and could become the highest under strain.", "Another form lay within 0.15 eV of the lowest, and could fall below it under strain.", "Another path's top lay within 0.15 eV of this saddle, and could come lower under strain.", "This charge needn't be the stable one at a given Fermi level.", "Without strain, one such path runs only within one plane, or any equivalent one, and the search found none as low that spreads further."], "host_crystal": {"space_group": "P6_3mc", "a_b_c_Å": {"r²SCAN": [2.691, 2.691, 4.371], "HSE06": [2.684, 2.684, 4.357], "PBEsol": [2.692, 2.692, 4.371]}, "volume_per_atom_Å3": {"r²SCAN": 6.85, "HSE06": 6.8, "PBEsol": 6.86}, "bulk_modulus_GPa": {"r²SCAN": 225, "HSE06": 228, "PBEsol": 217}, "elastic_constants_in_r²SCAN_GPa": {"C11": 462, "C12": 125, "C13": 87, "C33": 501, "C44": 149, "C66": 168}, "band_gap_eV": {"r²SCAN": 8.56, "HSE06": 9.65, "PBEsol": 7.52}, "gap_under_pressure_meV_per_GPa": {"r²SCAN": 49.3, "HSE06": 50.0, "PBEsol": 48.1}}, "lowest_form": {"charge": 1, "net_spin_μB": 0, "structure_in_r²SCAN": {"point_group_within_0.1_Å": "m", "in_words": "One N has 4 Be at 1.54 to 1.63 Å, and lies on a site of O, which in the perfect crystal has 4 neighbours at a mean 1.65 Å. A site of O, which in the perfect crystal has 4 neighbours at a mean 1.65 Å, is empty, with 3 Be at 2.04 Å and 1 Be at 2.24 Å from its middle. The host's other largest moves are Be by 0.59 Å, Be by 0.40 Å, Be by 0.40 Å and Be by 0.39 Å.", "nearest_atoms_Å": ["N -0.66 0.38 1.07", "Be -1.01 0.58 -0.41", "Be 0.63 -0.37 1.62", "Be -1.99 -0.38 1.64", "Be -0.67 1.91 1.64", "Be 2.32 0.58 -0.39", "Be 0.66 -2.31 -0.39", "Be 0.65 -0.38 -3.31"]}, "Bader_charges_and_volumes_in_r²SCAN": "N -2.50 e and 16.2 Å³; the perfect host's Be +1.76 e and 1.4 Å³; the perfect host's O -1.76 e and 12.3 Å³", "elastic_dipole_eV": {"r²SCAN": [8.6, 8.1, 11.3, -1.0, 1.8, -0.4], "HSE06": [8.9, 8.4, 11.2, -1.0, 1.7, -0.4], "PBEsol": [8.2, 7.8, 11.3, -1.0, 1.7, -0.4]}, "relaxation_volume_Å3": {"r²SCAN": 6.7, "HSE06": 6.7, "PBEsol": 6.7}, "relaxation_volume_with_the_Fermi_level_at_the_conduction_band_Å3": {"r²SCAN": 14.6, "HSE06": 14.7, "PBEsol": 14.4}}, "saddle": {"charge": 1, "net_spin_μB": 0, "structure_in_r²SCAN": {"point_group_within_0.1_Å": "m", "in_words": "One N has 4 Be at 1.54 to 1.62 Å, and lies on a site of O, which in the perfect crystal has 4 neighbours at a mean 1.65 Å. One O lies between the sites, with 1 Be at 1.50 Å and 2 Be at 1.76 Å. A site of O, which in the perfect crystal has 4 neighbours at a mean 1.65 Å, is empty, with 4 Be at 1.75 to 2.05 Å from its middle. A second has the same distances. The host's other largest moves are Be by 0.41 Å and Be by 0.40 Å.", "nearest_atoms_Å": ["O 0.76 -0.44 0.01", "N -1.59 0.92 0.00", "Be -0.40 0.23 0.69", "Be -1.62 0.94 -1.62", "Be -2.93 0.19 0.54", "Be -1.63 2.44 0.54", "Be 2.41 -0.09 0.52", "Be 1.28 -2.04 0.52", "Be 1.06 0.85 -1.94", "Be -0.20 -1.34 -1.94", "Be 1.06 2.86 0.66", "Be -1.95 -2.35 0.66"]}, "Bader_charges_and_volumes_in_r²SCAN": "N -2.50 e and 15.8 Å³; O -1.73 e and 15.4 Å³", "elastic_dipole_eV": {"r²SCAN": [12.0, 4.7, 16.7, 1.3, -2.2, -6.3], "HSE06": [12.2, 5.0, 16.8, 1.2, -2.1, -6.2], "PBEsol": [11.1, 4.0, 15.6, 1.2, -2.1, -6.1]}, "relaxation_volume_Å3": {"r²SCAN": 7.9, "HSE06": 8.0, "PBEsol": 7.5}, "relaxation_volume_with_the_Fermi_level_at_the_conduction_band_Å3": {"r²SCAN": 15.8, "HSE06": 16.0, "PBEsol": 15.2}}, "hop": {"largest_moves_between_its_ends": "O by (1.4, 2.4, 0.0) Å", "barrier_eV": {"r²SCAN": 2.56, "HSE06": 2.58, "PBEsol": 2.43}, "migration_dipole_eV": {"r²SCAN": [3.6, -3.7, 5.4, 1.3, -2.2, -6.3], "HSE06": [3.5, -3.7, 5.6, 1.2, -2.1, -6.2], "PBEsol": [3.1, -4.0, 4.2, 1.2, -2.1, -6.1]}, "migration_volume_Å3": {"r²SCAN": 1.3, "HSE06": 1.3, "PBEsol": 0.8}, "slopes_of_the_barrier": {"meV_per_%_of_biaxial_strain": {"(0 0 1)": {"r²SCAN": 19, "HSE06": 22, "PBEsol": 25}}, "meV_per_%_of_strain_under_uniaxial_stress": {"[1 0 0], [0 1 0]": {"r²SCAN": -39, "HSE06": -37, "PBEsol": -35}, "[1 1 0]": {"r²SCAN": 98, "HSE06": 98, "PBEsol": 99}}}, "classical_rates_with_an_assumed_prefactor_of_1e13_per_s": {"at_400_°C": {"log10_of_hops_per_s": {"r²SCAN": -6.2, "HSE06": -6.3, "PBEsol": -5.2}, "factor_at_1_GPa_of_pressure": {"r²SCAN": 0.87, "HSE06": 0.87, "PBEsol": 0.92}, "range_of_the_methods_in_decades": 1.1}}}, "agreement_of_the_methods": "Each of the defect's volumes and slopes has 3 methods. Of the 8 that aren't close to zero, they agree on every sign, and their range is a median 5% of the largest size.", "series_in_r²SCAN": {"hydrostatic_pressure": {"volume_change_%": [-1.5, 0.0, 1.5], "pressure_GPa": [3.47, 0.0, -3.27], "lowest_form": {"mean_distance_from_N_to_its_4_nearest_Be_Å": [1.594, 1.6, 1.606], "mean_distance_from_an_empty_site_of_O_to_its_neighbours_Å": [2.071, 2.088, 2.106]}, "saddle": {"mean_distance_from_N_to_its_4_nearest_Be_Å": [1.589, 1.596, 1.603], "mean_distance_from_an_empty_site_of_O_to_its_neighbours_less_any_that_has_left_its_site_Å": [1.861, 1.879, 1.897]}, "barrier_eV": [2.584, 2.56, 2.531]}, "biaxial_strain_on_(0 0 1)": {"strain_%": [-2.0, -1.0, 0.0, 1.0, 2.0], "stress_GPa": [-12.19, -5.82, 0.0, 5.32, 10.16], "volume_change_per_unit_strain": 1.65, "lowest_form": {"mean_distance_from_N_to_its_4_nearest_Be_Å": [1.585, 1.592, 1.6, 1.608, 1.615], "mean_distance_from_an_empty_site_of_O_to_its_neighbours_Å": [2.04, 2.064, 2.088, 2.113, 2.136]}, "saddle": {"mean_distance_from_N_to_its_4_nearest_Be_Å": [1.582, 1.589, 1.596, 1.603, 1.61], "mean_distance_from_an_empty_site_of_O_to_its_neighbours_less_any_that_has_left_its_site_Å": [1.846, 1.863, 1.879, 1.897, 1.913]}, "barrier_eV": [2.52, 2.541, 2.56, 2.578, 2.595]}, "uniaxial_stress_along_[1 0 0]_unless_another_is_named": {"strain_%": [-1.0, 0.0, 1.0], "stress_GPa": [-4.33, 0.0, 4.08], "volume_change_per_unit_strain": 0.62, "lowest_form": {"direction": ["[1 1 0]", null, "[1 0 0]"], "mean_distance_from_N_to_its_4_nearest_Be_Å": [1.597, 1.6, 1.603], "mean_distance_from_an_empty_site_of_O_to_its_neighbours_Å": [2.079, 2.088, 2.098]}, "saddle": {"direction": ["[1 1 0]", null, "[1 0 0]"], "mean_distance_from_N_to_its_4_nearest_Be_Å": [1.594, 1.596, 1.599], "mean_distance_from_an_empty_site_of_O_to_its_neighbours_less_any_that_has_left_its_site_Å": [1.872, 1.879, 1.885]}, "barrier_eV": [2.466, 2.56, 2.524]}}, "run_times": ["r²SCAN relaxation and search for lower states of the perfect supercell, in the DFT code (224 atoms): 176 s on 8 vCPUs (AMD EPYC).", "r²SCAN relaxation and search for lower states, in the DFT code (223 atoms): 458 s on 8 vCPUs (Intel Xeon).", "r²SCAN relaxations and searches for lower states under strain of the perfect supercell, in the DFT code, 4 runs (224 atoms): 253 to 613 s each on 8 vCPUs (AMD EPYC).", "r²SCAN relaxations and searches for lower states under strain, in the DFT code (223 atoms): 2,336 s on 8 vCPUs (Intel Xeon).", "r²SCAN saddle search and search for lower states, in the DFT code (223 atoms): 499 s on 8 vCPUs (Intel Xeon).", "r²SCAN saddle searches and searches for lower states under strain, in the DFT code (223 atoms): 1,890 s on 8 vCPUs (Intel Xeon).", "HSE06 relaxation and search for lower states of the perfect supercell, in the DFT code (224 atoms): 24 s on one H200.", "HSE06 relaxation and search for lower states, in the DFT code (223 atoms): 27 s on one H100.", "HSE06 saddle search and search for lower states, in the DFT code (223 atoms): 24 s on one H100.", "PBEsol relaxation and search for lower states of the perfect supercell, in the DFT code (224 atoms): 72 s on 8 vCPUs (AMD EPYC).", "PBEsol relaxation and search for lower states, in the DFT code (223 atoms): 132 s on 8 vCPUs (Intel Xeon).", "PBEsol saddle search and search for lower states, in the DFT code (223 atoms): 128 s on 8 vCPUs (Intel Xeon)."]}